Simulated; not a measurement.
{"formula": "Sn2S3", "space_group": "P2_1/m", "property": "phonon spectrum", "method": {"name": "harmonic phonons by finite displacements in r²SCAN+rVV10", "program": "The DFT code for the forces and phonopy 4.13 for the interpolation, with our own scripts for the force constants and sums", "known_error": "In our tests of r²SCAN on insulators without moments, the highest optical frequency at Γ, without any longitudinal shift, was typically 1.3% from the measured one (91 crystals) and the entropy at 298 K 1.2% (62), with nine in ten within about 6 and 4%, but one soft polar mode was 30% too low."}, "notes": ["The force constants are from frozen waves at 8 distinct wavevectors, on a superlattice that is at least 7 Å across.", "The LO–TO splitting is from Born charges and ε∞ found by perturbation theory with r²SCAN.", "The optical frequencies at Γ are without the shift of the longitudinal modes.", "The sums over the modes are given whether or not the crystal survives to each temperature, and leave out anharmonicity and thermal expansion.", "An instability between the calculated wavevectors could be missed, as could a weak one to a uniform strain.", "The Debye temperature is that of a Debye spectrum with the same mean frequency, and can lie far from the usual one, which rests on the sound waves.", "The dispersion's lines are in the reciprocal axes of the conventional cell, and run from Γ up to the wave that doubles the primitive cell. A point with * is interpolated, which is least sure for the lowest branches, and can make a real mode imaginary. At ζ = 0 the longitudinal modes have their shift for that direction. On a superlattice under 10 Å across, a low mode with * can be off by half or more, as one was in our test of HfVGe. Here the interpolation may well make the lowest modes too soft.", "Wavevectors q are in the reciprocal axes of the conventional cell.", "The values leave out spin–orbit coupling."], "caution": "Some of these results are doubtful; see the notes after them.", "structure": {"cell": {"a": 7.651, "b": 3.755, "c": 8.511, "beta": 98.19}, "sites": [["Sn", "2e", 0.1163, 0.25, 0.3408], ["Sn", "2e", 0.6715, 0.25, 0.1319], ["S", "2e", 0.1152, 0.25, 0.8987], ["S", "2e", 0.5564, 0.25, 0.8297], ["S", "2e", 0.7972, 0.25, 0.4401]], "relaxed_in": "r²SCAN+rVV10", "starting_structure": "a calculated one from the Alexandria database"}, "values": {"has_imaginary_modes": false, "highest_frequency_cm-1": 327, "optical_frequencies_at_gamma_cm-1": [33, 52, 56, 66, 78, 87, 100, 120, 130, 131, 165, 177, 191, 194, 198, 200, 226, 237, 239, 245, 275, 276, 284, 290, 291, 299, 313], "highest_longitudinal_frequency_at_gamma_cm-1": 326, "frequencies_at_zone_boundary_cm-1": {"q = (1/2, 0, 1/2)": [18, 24, 42, 48, 52, 55, 63, 77, 80, 99, 112, 131, 140, 169, 178, 182, 188, 200, 206, 224, 242, 243, 251, 267, 273, 288, 290, 302, 312, 320], "q = (0, 0, 1/2)": [24, 28, 37, 44, 56, 60, 68, 78, 81, 83, 117, 127, 165, 165, 177, 188, 197, 198, 207, 224, 242, 249, 257, 265, 274, 288, 294, 302, 307, 326], "q = (1/2, 0, 0)": [24, 29, 43, 53, 58, 62, 64, 70, 77, 77, 122, 124, 155, 164, 175, 178, 190, 208, 211, 226, 241, 252, 252, 273, 276, 288, 292, 297, 301, 320], "q = (0, 1/2, 1/2)": [50, 50, 64, 64, 78, 78, 104, 104, 120, 120, 135, 135, 158, 158, 191, 191, 217, 217, 238, 238, 244, 244, 254, 254, 269, 269, 296, 296, 309, 309], "q = (1/2, 1/2, 1/2)": [50, 50, 63, 63, 74, 74, 102, 102, 117, 117, 134, 134, 154, 154, 193, 193, 202, 202, 237, 237, 249, 249, 253, 253, 276, 276, 302, 302, 303, 303], "q = (1/2, 1/2, 0)": [51, 51, 63, 63, 75, 75, 104, 104, 120, 120, 142, 142, 151, 151, 194, 194, 212, 212, 235, 235, 239, 239, 262, 262, 271, 271, 299, 299, 306, 306], "q = (0, 1/2, 0)": [51, 51, 64, 64, 77, 77, 101, 101, 119, 119, 139, 139, 159, 159, 193, 193, 217, 217, 234, 234, 246, 246, 253, 253, 271, 271, 291, 291, 312, 312]}, "dispersion_cm-1": {"(ζ, 0, 0)": {"ζ = 0": [0, 0, 0, 33, 52, 56, 68, 78, 87, 100, 120, 131, 152, 165, 177, 194, 197, 200, 212, 226, 239, 245, 247, 275, 276, 290, 291, 294, 312, 313], "ζ = 1/4*": [18, 20, 36, 39, 49, 56, 69, 75, 82, 91, 122, 127, 154, 164, 177, 184, 192, 206, 211, 226, 240, 248, 250, 274, 276, 289, 293, 294, 305, 318], "ζ = 1/2": [24, 29, 43, 53, 58, 62, 64, 70, 77, 77, 122, 124, 155, 164, 175, 178, 190, 208, 211, 226, 241, 252, 252, 273, 276, 288, 292, 297, 301, 320]}, "(0, ζ, 0)": {"ζ = 0": [0, 0, 0, 45, 52, 56, 66, 78, 87, 100, 120, 130, 131, 165, 181, 191, 194, 197, 226, 230, 237, 239, 275, 276, 284, 290, 291, 298, 299, 313], "ζ = 1/4*": [27, 45, 49, 71, 72, 77, 86, 100, 106, 113, 131, 135, 136, 141, 191, 192, 217, 222, 225, 230, 244, 251, 261, 263, 264, 279, 294, 294, 305, 310], "ζ = 1/2": [51, 51, 64, 64, 77, 77, 101, 101, 119, 119, 139, 139, 159, 159, 193, 193, 217, 217, 234, 234, 246, 246, 253, 253, 271, 271, 291, 291, 312, 312]}, "(0, 0, ζ)": {"ζ = 0": [0, 0, 0, 33, 52, 56, 66, 78, 87, 102, 120, 131, 160, 165, 177, 194, 196, 197, 200, 226, 239, 245, 254, 275, 276, 290, 291, 292, 313, 326], "ζ = 1/4*": [17, 20, 35, 37, 45, 56, 71, 78, 85, 91, 120, 129, 162, 166, 177, 190, 197, 197, 203, 225, 244, 244, 256, 270, 275, 288, 293, 297, 310, 326], "ζ = 1/2": [24, 28, 37, 44, 56, 60, 68, 78, 81, 83, 117, 127, 165, 165, 177, 188, 197, 198, 207, 224, 242, 249, 257, 265, 274, 288, 294, 302, 307, 326]}}, "density_of_states": {"bin_width_cm-1": 20, "percent_of_modes": [1, 4, 7, 11, 5, 7, 7, 5, 1, 7, 5, 8, 10, 8, 7, 7, 0]}, "mean_frequency_cm-1": 177, "mean_frequency_by_element_cm-1": {"Sn": 109, "S": 222}, "debye_temperature_of_the_mean_frequency_K": 339, "widest_gap_cm-1": 0, "zero_point_energy_meV_per_atom": 32.8, "vibrational_free_energy_meV_per_atom": {"50 K": 32, "100 K": 27, "200 K": 7, "298 K": -23, "600 K": -160, "1000 K": -400}, "vibrational_entropy_J_per_K_mol_atoms": {"50 K": 4.9, "100 K": 12.6, "200 K": 25.4, "298 K": 34.3, "600 K": 51.1, "1000 K": 63.7}, "isochoric_heat_capacity_J_per_K_mol_atoms": {"50 K": 7.5, "100 K": 15.0, "200 K": 21.3, "298 K": 23.2, "600 K": 24.5, "1000 K": 24.8}, "isochoric_specific_heat_at_298_K_J_per_g_K": 0.347, "mean_on_site_force_constant_N_per_m": {"Sn": 116, "S": 102}, "rms_displacement_along_one_axis_at_298_K_Å": null, "rms_displacement_along_one_axis_at_0_K_Å": null, "rms_displacement_by_axis_at_298_K_Å": null}, "measured": ["Measured on Sn2S3 (Pnma): heat capacity 28.711 cal/(mol K) (298 K).", "Measured on Sn2S3 (Pnma): heat capacity 24.025 J/(K·mol of atoms) (298 K)."], "ground_state": {"method": "r²SCAN+rVV10", "program": "dft", "energy_above_hull_meV_per_atom": 72, "magnetic_order": "none"}, "notes_on_the_results": {"notes": ["No mode is imaginary at the wavevectors that were calculated. Between them the interpolation dips to 6i cm⁻¹ in a few modes, which is probably its own error.", "The zone's boundary is listed only where a wave doubles the cell. The softest mode there has 73% of its kinetic energy on Sn and 27% on S.", "The spectrum has no gap wider than 6 cm⁻¹.", "The displacements are unsettled and may be far off, and the sums at 50 to 200 K are less sure than the rest, since they rest on the longest waves, which the interpolation makes too soft.", "The remaining notes are on the crystal's structure and ground state.", "The crystal lies 72 meV per atom above another structure of this formula, a measured one (COD 9011236) in space group Pnma.", "At its size, the gap in r²SCAN+rVV10 is typically 20 to 40% too narrow, by our tests, and can be under half the real one."]}, "run_times": {"this_property": ["r²SCAN+rVV10 single point, 83 runs: from 9 s (10 atoms, 256 k-points) to 41 s (20 atoms, 128 k-points) on 16 vCPUs (AMD EPYC), summing to 40 min.", "r²SCAN DFPT permittivity and Born charges with their ground state (10 atoms, 96 k-points, 490-point k-mesh for the density and further k-points of its own for the field's response): 3.5 min on 16 vCPUs (AMD EPYC).", "phonopy, phonon spectrum and thermal properties from given force constants (10 atoms): 2 s on 4 vCPUs (Intel Xeon).", "phonopy, phonon density of states from given force constants (10 atoms): 2 s on 4 vCPUs (Intel Xeon).", "phonopy, phonon dispersion from given force constants (10 atoms): 1 s on 4 vCPUs (Intel Xeon).", "Together these used 12 vCPU-hours."]}}